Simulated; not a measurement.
{"material": "amorphous Ge₄₄Sb₁₉Se₃₇", "family": "infrared chalcogenide glasses", "design": {"base": "Ge", "second": "Sb", "second_percent": 19, "third": "Se", "third_percent": 37, "fourth": null, "fourth_percent": 0}, "nominal_atomic_percent": {"Ge": 44.0, "Sb": 19.0, "Se": 37.0}, "method": "One cell of this glass, which learned potentials quenched from the melt and DFT then relaxed. One cell's values scatter about the glass's. The melts were cooled under a load, which was chosen to bring six trial glasses near their measured densities. So fast a quench leaves more disorder than a real glass has, and the composition may really crystallise or unmix. VASP then calculated the cells in r²SCAN+rVV10 at one k-point, without spin. A cell counts as relaxed if no force is over 0.15 eV/Å. A learned potential proposes how the ions follow a strain or a field, and directions in which it slides are pinned. That can leave one cell's modulus a fifth too high. The moduli are Voigt's averages, an upper bound. Neighbours are counted within 0.4 Å of the sum of their covalent radii but not across four-membered rings, and their means are over the atoms. The mean bond length averages each kind of bond's median. The formation energy is from the elements' crystals and molecules, whose runs had their own cutoff and k-meshes, with no correction. The electrons' responses are plain r²SCAN's. The spectrum is of independent electrons on a finer mesh, with the empty bands raised by HSE06's shift. Tauc's line is fitted where α is 100,000 to 400,000 per cm. The index is at 1550 nm, from that spectrum alone. The index leaves out the defects' absorption, below the Tauc gap or under 0.25 eV in r²SCAN. A nearly gapless cell's index can be a fifth from the others'.", "check_against_measurements": {"summary": "Against measurements on chalcogenide films and glasses, this method's mean error, and its root-mean-square error in a change, were: density 3% low and 4% (32 cases, and 1 with no value); Young's modulus 14% low and 20% (32 cases); index 7% high and 11% (18 cases); dielectric constant κ 4% high and 24% (8 cases, and 2 with no value); Tauc gap 22% low and 29% (27 cases). Over amorphous materials of all sorts, they were 1% high and 2% for 50 bond lengths, and 1% high and 13% for 53 coordination numbers. Between like materials the Tauc gap did no better than predicting no change. There were too few cases to judge dielectric constant κ. No formation energy or thermal conductivity was compared.", "properties": {"density": {"bar": "met", "least_change_taken_as_resolved": "10%"}, "Young's modulus": {"bar": "missed, with an error in a change of 20%, against a bar of 13% and 44% for predicting no change", "least_change_taken_as_resolved": "22%"}, "refractive index": {"bar": "missed, with an error in a change of 11%, against a bar of 3.5% and 22% for predicting no change", "least_change_taken_as_resolved": "13%"}, "mean bond length": {"bar": "missed, with an error in a change of 2.7% among films, against a bar of 2% and 22% for predicting no change", "least_change_taken_as_resolved": "4%"}, "mean coordination number": {"bar": "missed, with an error in a change of 13% (15% among films), against a bar of 10% and 69% for predicting no change", "least_change_taken_as_resolved": "17%"}}, "failed": {"Tauc gap, between like materials": "an error in a change of 29%, against a bar of 9% and 24% for predicting no change"}}, "atoms_in_the_cell": {"Ge": 45, "Sb": 20, "Se": 38}, "density_g_per_cm3": 5.185, "youngs_modulus_gpa": 34.011, "mean_coordination": 3.087, "mean_bond_length_angstrom": 2.547, "formation_energy_ev_per_atom": -0.042, "refractive_index": 4.322, "tauc_gap_ev": 0.607, "bulk_modulus_gpa": 27.302, "shear_modulus_gpa": 13.158, "hse06_gap_between_levels_at_gamma_ev": 0.627, "failures": ["It gave no response to a field. Its gap in r²SCAN is under 0.25 eV, which is too narrow for a finite field."], "structure_from_the_learned_potential": {"cubic_cell_side_angstrom": 14.079, "positions_angstrom": {"Ge": [[6.468, 8.469, 3.981], [10.379, 5.773, 9.335], [13.35, 7.588, 6.593], [13.982, 1.083, 3.977], [13.78, 12.008, 8.745], [9.926, 11.192, 12.624], [12.792, 5.205, 6.174], [1.818, 9.37, 9.494], [12.527, 6.408, 10.389], [9.269, 12.716, 1.466], [13.037, 3.939, 13.297], [3.942, 8.081, 10.121], [10.99, 0.552, 6.76], [9.856, 1.918, 5.029], [14.023, 11.15, 4.836], [3.497, 12.11, 6.833], [2.118, 5.047, 10.539], [8.03, 11.789, 11.156], [6.253, 6.019, 4.089], [5.259, 3.207, 6.773], [8.498, 13.447, 9.298], [2.915, 13.009, 9.853], [0.622, 3.994, 7.24], [4.149, 5.696, 2.865], [5.103, 1.441, 10.571], [11.709, 7.586, 12.406], [4.348, 12.272, 0.678], [11.198, 0.978, 12.081], [2.058, 5.496, 4.161], [0.313, 4.906, 2.545], [7.855, 0.828, 4.029], [12.605, 11.791, 2.815], [6.842, 7.313, 8.343], [13.81, 4.299, 10.936], [12.136, 6.02, 0.211], [12.22, 4.779, 3.771], [9.981, 7.547, 5.163], [12.979, 8.272, 2.933], [11.401, 2.138, 8.57], [6.402, 5.726, 10.413], [13.694, 8.123, 9.025], [10.994, 4.303, 7.535], [10.456, 5.607, 2.146], [6.641, 9.666, 7.112], [1.592, 12.944, 1.74]], "Sb": [[5.013, 11.573, 8.993], [4.624, 13.461, 4.654], [4.56, 3.919, 9.626], [9.028, 7.578, 12.238], [4.289, 3.368, 1.56], [5.375, 6.065, 12.947], [8.795, 4.852, 11.266], [5.634, 12.547, 12.263], [7.288, 9.259, 10.577], [1.777, 7.782, 5.616], [0.746, 2.85, 0.865], [13.95, 2.09, 9.36], [5.883, 9.109, 1.443], [12.436, 10.161, 12.187], [8.882, 4.203, 6.002], [6.073, 0.106, 8.319], [6.714, 3.681, 0.062], [9.391, 1.715, 10.288], [7.599, 6.866, 0.512], [7.924, 4.248, 2.797]], "Se": [[10.818, 13.185, 13.696], [12.587, 10.075, 1.189], [1.735, 5.944, 8.269], [5.633, 5.683, 6.41], [13.075, 13.871, 5.907], [2.674, 4.018, 13.689], [13.426, 13.799, 1.628], [13.339, 0.297, 11.555], [8.752, 10.554, 0.577], [11.591, 2.393, 3.42], [5.227, 11.665, 2.83], [4.83, 9.299, 5.523], [6.109, 2.48, 4.112], [2.257, 14.008, 7.784], [1.214, 11.449, 10.774], [11.024, 2.726, 13.667], [2.216, 11.066, 0.466], [7.165, 13.086, 5.376], [2.184, 3.462, 5.439], [1.691, 12.9, 4.126], [10.009, 12.617, 7.621], [9.314, 7.68, 8.354], [2.352, 7.09, 11.739], [0.168, 6.845, 1.063], [8.334, 9.477, 5.133], [6.486, 0.987, 12.501], [7.569, 2.818, 7.768], [11.837, 9.191, 5.674], [7.701, 0.388, 1.644], [12.133, 10.052, 9.451], [3.735, 7.646, 1.531], [1.204, 9.322, 3.568], [2.93, 0.731, 11.376], [3.292, 0.334, 1.071], [5.097, 9.339, 11.999], [1.466, 10.542, 7.308], [10.03, 7.897, 2.671], [10.419, 12.543, 3.503]]}}, "structure_relaxed_by_dft": {"cubic_cell_side_angstrom": 14.074, "positions_angstrom": {"Ge": [[6.397, 8.526, 3.941], [10.414, 5.798, 9.331], [13.329, 7.545, 6.57], [13.915, 1.105, 4.023], [13.753, 11.97, 8.772], [9.892, 10.746, 12.696], [12.782, 5.165, 6.186], [1.875, 9.396, 9.438], [12.596, 6.374, 10.353], [9.305, 12.739, 1.458], [13.044, 3.871, 13.279], [3.936, 8.035, 10.082], [10.93, 0.502, 6.83], [9.847, 1.907, 5.098], [13.98, 11.094, 4.901], [3.489, 12.193, 6.717], [2.134, 4.993, 10.508], [8.048, 11.808, 11.33], [6.268, 6.069, 4.096], [5.254, 3.253, 6.838], [8.418, 13.399, 9.374], [2.817, 13.109, 9.668], [0.635, 3.944, 7.246], [4.189, 5.619, 2.87], [5.164, 1.437, 10.51], [11.877, 7.616, 12.344], [4.193, 12.159, 0.605], [11.123, 0.81, 12.22], [2.078, 5.459, 4.149], [0.328, 4.843, 2.54], [7.892, 0.873, 4.019], [12.565, 11.737, 2.878], [6.89, 7.446, 8.433], [13.813, 4.226, 10.917], [12.183, 6.012, 0.129], [12.207, 4.807, 3.751], [9.966, 7.561, 5.021], [13.057, 8.21, 2.908], [11.303, 2.11, 8.651], [6.448, 5.75, 10.438], [13.798, 8.059, 8.969], [10.957, 4.277, 7.552], [10.496, 5.65, 2.048], [6.756, 9.818, 7.021], [1.483, 12.944, 1.764]], "Sb": [[4.989, 11.725, 9.014], [4.666, 13.608, 4.556], [4.603, 3.923, 9.65], [9.127, 7.797, 12.221], [4.299, 3.248, 1.619], [5.41, 5.957, 12.998], [8.849, 4.99, 11.314], [5.511, 12.456, 12.172], [7.197, 9.327, 10.564], [1.758, 7.716, 5.613], [0.789, 2.817, 0.837], [13.856, 1.983, 9.417], [5.741, 9.137, 1.411], [12.709, 10.118, 12.163], [8.834, 4.191, 6.02], [6.096, 0.192, 8.224], [6.74, 3.655, 0.189], [9.328, 1.655, 10.409], [7.603, 7.038, 0.508], [8.04, 4.4, 2.779]], "Se": [[10.915, 12.896, 13.721], [12.645, 10.061, 1.204], [1.804, 5.932, 8.267], [5.64, 5.736, 6.413], [13.017, 13.867, 5.953], [2.718, 4.06, 13.72], [13.294, 13.804, 1.746], [13.319, 0.287, 11.57], [8.377, 10.732, 0.683], [11.547, 2.41, 3.454], [5.195, 11.797, 2.792], [4.852, 9.425, 5.566], [6.102, 2.461, 4.118], [2.237, 0.054, 7.594], [1.253, 11.443, 10.759], [11.001, 2.682, 13.708], [2.03, 10.974, 0.575], [7.17, 13.088, 5.313], [2.216, 3.432, 5.444], [1.679, 12.934, 4.142], [9.942, 12.559, 7.713], [9.354, 7.699, 8.3], [2.411, 7.005, 11.741], [0.23, 6.772, 1.03], [8.338, 9.512, 4.996], [6.45, 0.864, 12.482], [7.572, 2.996, 7.958], [11.836, 9.205, 5.69], [7.942, 0.574, 1.631], [12.215, 9.994, 9.498], [3.701, 7.515, 1.457], [1.229, 9.306, 3.586], [2.94, 0.818, 11.222], [3.129, 0.26, 0.85], [4.989, 9.347, 11.965], [1.466, 10.564, 7.298], [10.048, 7.958, 2.538], [10.367, 12.423, 3.544]]}}, "run_times": ["melt and quench on a learned NEP in LAMMPS, and an anneal on PET-MAD-S 1.6, 6 runs (97 to 103 atoms): 822 to 1,546 s each on 4 vCPUs (AMD EPYC, Intel Xeon).", "r²SCAN+rVV10 relaxation in VASP, 6 runs (97 to 103 atoms): 530 to 1,042 s each on 16 vCPUs (AMD EPYC, Intel Xeon).", "r²SCAN response to a field in VASP, with no result, 3 runs: 70 to 5,368 s each on 16 vCPUs (AMD EPYC, Intel Xeon).", "r²SCAN+rVV10 elastic constants in VASP, 5 runs (97 to 103 atoms): 840 to 1,307 s each on 16 vCPUs (AMD EPYC, Intel Xeon).", "HSE06 levels in VASP, 4 runs (97 to 103 atoms): 206 to 257 s each on 16 vCPUs (AMD EPYC).", "r²SCAN optical spectrum in VASP, 4 runs (97 to 103 atoms): 292 to 614 s each on 16 vCPUs (AMD EPYC, Intel Xeon).", "r²SCAN response to a field in VASP (103 atoms): 1,457 s on 16 vCPUs (Intel Xeon).", "r²SCAN+rVV10 force constants in VASP (103 atoms): 703 s on 16 vCPUs (AMD EPYC).", "r²SCAN+rVV10 elastic constants in VASP, with no result: 267 s on 16 vCPUs (AMD EPYC)."]}